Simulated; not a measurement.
{"title": "Diffusion of La through PtAl₂, by Al vacancies", "series": ["Guests in PtAl₂, on the Al site", "La in intermetallic compounds, on a host atom's site"], "method": "Plane-wave PAW DFT in our DFT code, in a neutral periodic cell of the ideal crystal, of fixed size, at 0 K, with no zero-point energy or spin–orbit coupling. The learned potential PET-OMat-S 1.0 proposed starting structures, and gives none of the values. r²SCAN relaxed them with quicker settings: a 2×2×2 k-mesh, a smearing of 0.2 eV, coarser grids, larger cores for a host's late metals, and plane waves that fade out around 390 eV. r²SCAN's energies are single points at those structures, on a 6×6×6 mesh (interpolated from a coarser one) with that cutoff at 570 eV and a search for lower electronic and magnetic states, and are extrapolated from a smearing of 0.1 eV to none. PBEsol, RPBE and optB86b-vdW gave single points on the coarse mesh, with spin only where r²SCAN has moments and with those structures stretched to each one's own lattice, and take r²SCAN's correction for the mesh.", "search": "The potential found 12 forms and tried 60 paths between them. r²SCAN then made 15 relaxations, screened the saddles that could matter by single points, and made 6 climbing-image elastic bands, from bent starts. No saddle's vibrations were calculated. The search allows one vacancy, within 5.4 Å of the guest, and at most one host atom on a wrong site, so it leaves out clusters of vacancies. This is diffusion through the perfect lattice, while in a real film grain boundaries are often much faster.", "definitions": "The migration barrier is the highest saddle of the lowest path found on which the guest can travel without end, over the defect's lowest form. The pair has to travel as a whole, so the vacancy must also get round the guest, or leave it and come back. A binding energy is positive where the two attract. The activation energies are the highest saddle over the lone guest on its site, with and without the cost of making the vacancy, and hold at low temperature while few guests are paired. But where a vacancy costs less than the binding energy, most guests on these sites are paired in equilibrium, so the one with equilibrium vacancies counts from the pair, and equals the migration barrier. Clusters aren't allowed for. A guest that prefers another sort of site has to pay that difference too. A removed host atom goes to a reservoir at either of two limits. Each is where the host meets that pure element (face-centred cubic Pt; face-centred cubic Al) or, if that comes first, where the other element's vacancies cost nothing. Each method has its own limits, which are named as in r²SCAN. These are outer bounds, which ignore antisites, the host's other compounds and any that the guest would form. A relaxation volume is by how much the defect would swell a free crystal, and directions are on the conventional cell's three axes.", "known_errors": "Against measurements, the main method's activation energies with equilibrium vacancies, taken at a pure element's chemical potential or midway between the two and not at these records' narrower limits, were 51% off on average (2.25 eV, and at worst 101% too high, for Mo in MoSi₂) for 10 cases in TiC, ZrC, NbC, NiAl, MoSi₂, TiSi₂, CoSi₂ and TiN, and 9 were too high. That misses our mark for the values. The other functionals erred alike. The cell's size and the search's limits explain a part. The rest, which wasn't tested, is probably that real samples are off stoichiometry, and diffuse by clusters of defects or along boundaries. So diffusion in a real film may be many decades faster. The barrier wasn't checked apart from the other terms. In tests, a final mesh 1.6 times as dense moved 9 barriers by 0.01 eV on average (0.4% of their size, and 0.03 eV at most), and 21 vacancies' formation energies by 0.03 eV on average (1.4% of their size, and 0.13 eV at most). Cells of twice the size moved 14 barriers by 0.09 eV on average (3.0% of their size, and 0.39 eV at most), and 12 vacancies' formation energies by 0.07 eV on average (2.3% of their size, and 0.29 eV at most). VASP in our DFT code's place moved 7 barriers by 0.01 eV on average (0.3% of their size, and 0.02 eV at most), and 4 vacancies' formation energies by 0.01 eV on average (0.3% of their size, and 0.02 eV at most). The search can miss a lower path or form. Of 53 routes that a test searched again, twice as hard and with other potentials, 4 ended with a saddle or a resting form over 0.1 eV lower, and 2 with one that much higher, by up to 23% of the barrier. Binding energies are less sure in proportion. The denser mesh moved 7 of them by 0.03 eV on average (9% of their size, and 0.06 eV at most), and the larger cells moved 10 by 0.04 eV (10%, and 0.14 eV at most).", "doubts": ["Some of these results are doubtful; see the notes after them."], "host": {"name": "PtAl₂", "structure": "fluorite", "space_group": "Fm-3m (225)", "r²SCAN lattice constants, Å": [5.906, 5.906, 5.906], "r²SCAN bulk modulus, GPa": 141, "supercell": "96 sites, at least 11.81 Å from their images", "formation energy, eV per atom": {"r²SCAN": -0.97, "PBEsol": -0.87, "RPBE": -0.88, "optB86b-vdW": -0.88}, "r²SCAN mean Bader charges, e": {"Pt": -4.03, "Al": 2.02}, "r²SCAN chemical potentials, in eV from the pure elements'": {"Pt-rich": {"Pt": 0.0, "Al": -1.45}, "Al-rich": {"Pt": -2.9, "Al": 0.0}}}, "values": {"migration barrier, eV": {"r²SCAN": 1.47, "PBEsol": 1.56, "RPBE": 1.3, "optB86b-vdW": 1.48}, "vacancy's formation energy, eV": {"against pure Al": {"r²SCAN": 2.47, "PBEsol": 2.51, "RPBE": 2.12, "optB86b-vdW": 2.34}, "Pt-rich": {"r²SCAN": 1.02, "PBEsol": 1.21, "RPBE": 0.8, "optB86b-vdW": 1.01}, "Al-rich": {"r²SCAN": 2.47, "PBEsol": 2.51, "RPBE": 2.12, "optB86b-vdW": 2.34}}, "activation energy with equilibrium vacancies, eV": {"Pt-rich": {"r²SCAN": 1.47, "PBEsol": 1.56, "RPBE": 1.3, "optB86b-vdW": 1.48}, "Al-rich": {"r²SCAN": 2.36, "PBEsol": 2.43, "RPBE": 2.16, "optB86b-vdW": 2.41}}, "binding energy of the lowest pair, eV": {"r²SCAN": 1.58, "PBEsol": 1.63, "RPBE": 1.26, "optB86b-vdW": 1.4}, "activation energy at a fixed concentration of vacancies, eV": {"r²SCAN": -0.11, "PBEsol": -0.08, "RPBE": 0.04, "optB86b-vdW": 0.07}, "r²SCAN binding energy of a pair 5.11 Å apart, partly with the quicker settings, eV": 0.25, "directions": "That barrier is for travel in all three dimensions.", "agreement": "r²SCAN, PBEsol, RPBE and optB86b-vdW put the migration barrier from 1.30 to 1.56 eV, a spread of 18% of r²SCAN's value."}, "rates": {"about": "Each is log₁₀ of a rate in s⁻¹, as ν exp(−E/kT) with that functional's energy. ν is 4.7 THz, the frequency in a sine-shaped well of the limiting hop's r²SCAN height, length and mass. That leaves out the entropy and the number of equivalent hops, which can add two or more decades, and an error of 0.1 eV is 0.75 decades at 400 °C.", "one pair's passages over the highest saddle": {"100 °C": {"r²SCAN": -7.2, "PBEsol": -8.4, "RPBE": -4.9, "optB86b-vdW": -7.3}, "400 °C": {"r²SCAN": 1.7, "PBEsol": 1.0, "RPBE": 2.9, "optB86b-vdW": 1.6}, "800 °C": {"r²SCAN": 5.8, "PBEsol": 5.4, "RPBE": 6.5, "optB86b-vdW": 5.7}}}, "the lowest form, in r²SCAN": {"form": "The guest lies off the sites, 1.44 Å from the nearest. Empty or shared sites: Al (1.4 Å from the guest), Al (1.6 Å from the guest), Pt (1.7 Å from the guest). An atom of Pt (3.4 Å from the guest) lies off the sites, 2.54 Å from an atom of Al.", "guest's nearest atoms' distances, Å": {"Pt": [2.8, 3.38, 3.47, 3.47, 3.62, 3.62], "Al": [3.21, 3.21, 3.26, 3.26, 3.53, 3.53, 3.62, 3.62]}, "guest's Bader charge, e": 1.52, "guest's Bader volume, Å³": 23.1, "guest's moment, μB": 0.0, "relaxation volume, Å³": 2.1, "atoms around the guest (x y z from it, Å)": "Pt -1.98 0.13 1.98; Al -0.30 -1.46 -2.85; Al 2.85 -1.46 0.30; Al -0.32 1.59 -2.83; Al 2.83 1.59 0.32; Pt 1.20 2.92 -1.20; Pt 1.20 -2.78 1.70; Pt -1.70 -2.78 -1.20"}, "the highest saddle, in r²SCAN": {"on a hop in which": "an atom of Al moves 2.09 Å", "guest's nearest atoms' distances, Å": {"Pt": [2.86, 3.13, 3.24, 3.42], "Al": [3.34, 3.34, 3.34, 3.37, 3.48, 3.62, 3.62, 3.69]}, "guest's Bader charge, e": 1.62, "guest's Bader volume, Å³": 23.2, "guest's moment, μB": 0.0, "relaxation volume, Å³": 2.5, "atoms around the guest (x y z from it, Å)": "Pt 2.20 0.49 1.76; Pt -0.90 -2.51 1.64; Pt -1.94 1.35 -2.22; Al -3.24 -0.17 -0.77; Al 0.67 -1.15 -3.06; Al 0.60 -1.02 3.12; Al -2.59 2.14 0.28; Pt 1.98 -2.42 -1.37; Al 0.56 1.76 -2.95"}, "path": {"about": "Energies here are r²SCAN's with the quicker settings, over form A, which is the lowest with the final ones. These hops can be repeated without end, and each round advances the guest by 2.09 Å along [1 -1 0] on average.", "forms": {"A": {"energy, eV": 0.0, "form": "The guest lies off the sites, 1.44 Å from the nearest. Empty or shared sites: Al (1.4 Å from the guest), Al (1.6 Å from the guest), Pt (1.7 Å from the guest). An atom of Pt (3.4 Å from the guest) lies off the sites, 2.54 Å from an atom of Al."}, "B": {"energy, eV": 0.11, "form": "The guest lies off the sites, 1.47 Å from the nearest. Empty sites: Al (1.5 Å from the guest), Al (1.5 Å from the guest)."}, "C": {"energy, eV": 0.93, "form": "The guest lies off the sites, 1.34 Å from the nearest. Empty or shared sites: Al (1.3 Å from the guest), Al (1.6 Å from the guest), Pt (1.9 Å from the guest), Al (4.3 Å from the guest). An atom of Pt (2.9 Å from the guest) lies off the sites, 2.48 Å from an atom of Al. An atom of Al (3.5 Å from the guest) lies off the sites, 2.55 Å from an atom of Pt."}, "D": {"energy, eV": 1.35, "form": "The guest lies off the sites, 1.21 Å from the nearest. Empty or shared sites: Al (1.2 Å from the guest), Pt (1.6 Å from the guest), Al (2.3 Å from the guest), Al (2.3 Å from the guest), Al (4.1 Å from the guest). An atom of Pt (3.2 Å from the guest) lies off the sites, 2.47 Å from an atom of Al. An atom of Al (3.7 Å from the guest) lies off the sites, 2.47 Å from an atom of Pt. An atom of Al (3.7 Å from the guest) lies off the sites, 2.47 Å from an atom of Pt."}}, "hops": [{"from": "B", "to": "C", "in which": "an atom of Al moves 2.65 Å", "top, eV": 1.47}, {"from": "C", "to": "D", "in which": "an atom of Al moves 2.09 Å", "top, eV": 1.47}, {"from": "D", "to": "C", "in which": "an atom of Al moves 2.09 Å", "top, eV": 1.47}, {"from": "C", "to": "B", "in which": "an atom of Al moves 2.65 Å", "top, eV": 1.47}]}, "notes_on_the_results": {"doubts": ["In r²SCAN the guest and a vacancy on the Al sites still attract by 0.25 eV when 5.11 Å apart. If that comes from the cell's size, that site's solution, binding and activation energies are off by up to as much.", "The host's atoms are arranged otherwise in the lowest pair than round the lone vacancy. The other methods take r²SCAN's choice for each, which may itself make their binding energies differ."]}, "run_times": ["r²SCAN relaxation of the perfect supercell, in our DFT code (96 atoms): 54 s on 16 vCPUs (Intel Xeon).", "r²SCAN single points at the full cutoff, on the fine mesh with a search for lower electronic states, and on the coarse mesh, in our DFT code, 6 runs (95 to 96 atoms): 28 to 37 s each on one H100.", "single points in PBEsol, RPBE, optB86b-vdW, in our DFT code, 4 runs (95 to 96 atoms): 11 to 18 s each on one H100.", "relaxations of a reference crystal or molecule in each functional, in our DFT code, 8 runs (1 to 4 atoms): 6 to 107 s each on 8 vCPUs (AMD EPYC, Intel Xeon).", "a search for forms and paths with the learned potential PET-OMat-S 1.0, which only proposes structures (95 atoms): 391 s on 8 vCPUs (Intel Xeon).", "a stretch of the search for the lowest path, which is many r²SCAN relaxations and elastic bands, in our DFT code (95 atoms): 108 s on one H100.", "a search for single sites' forms with the learned potential PET-OMat-S 1.0, which only proposes structures, 2 runs (95 to 96 atoms): 46 to 190 s each on 4 vCPUs (AMD EPYC, Intel Xeon).", "r²SCAN relaxations of one site, in our DFT code, 2 runs (95 to 96 atoms): 23 to 88 s each on 8 vCPUs (AMD EPYC, Intel Xeon Platinum 8488C)."]}